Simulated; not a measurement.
{"formula": "SrIrGe2", "space_group": "Cmcm", "property": "electric field gradients and quadrupole couplings", "method": {"name": "r²SCAN", "program": "dft", "known_error": "These runs use's own PAW data, which differ from the ground state's."}, "notes": ["The gradients are for atoms at rest. Vzz is the tensor's principal value of largest size. A coupling is the size of eQVzz/h, for the isotope's tabulated quadrupole moment Q (Stone, IAEA, INDC(NDS)-0833, 2021).", "Spin–orbit coupling is left out, which can move the gradients at and beside Ir. In our tests it moved some heavy elements' by next to nothing, and Bi's in Bi₂Se₃ by over half."], "caution": "Some of these results are doubtful; see the notes after them.", "structure": {"cell": {"a": 4.078, "b": 11.66, "c": 7.106}, "sites": [["Sr", "4c", 0, 0.0591, 0.25], ["Ir", "4c", 0, 0.7858, 0.25], ["Ge", "8f", 0, 0.3336, 0.0502]], "relaxed_in": "r²SCAN", "starting_structure": "a calculated one from the Alexandria database"}, "values": {"sites": {"Sr": {"Vzz_1e21_V_per_m2": -6.46, "asymmetry": 0.74, "isotope": "87Sr", "quadrupole_coupling_size_MHz": 47.6, "highest_NQR_line_MHz": 7.57}, "Ir": {"Vzz_1e21_V_per_m2": 13.6, "asymmetry": 0.72, "Vzz_axis": "along b", "isotope": "191Ir", "quadrupole_coupling_size_MHz": 269, "highest_NQR_line_MHz": 146}, "Ge": {"Vzz_1e21_V_per_m2": 7.6, "asymmetry": 0.52, "isotope": "73Ge", "quadrupole_coupling_size_MHz": 36.0, "highest_NQR_line_MHz": 5.87}}}, "ground_state": {"method": "r²SCAN", "program": "dft", "energy_above_hull_meV_per_atom": 63, "magnetic_order": "none"}, "notes_on_the_results": {"notes": ["By Löwdin's projections in the DFT code, Ir's d orbitals hold 8.10 electrons, and dxy + dx²−y² − (dxz + dyz)/2 − dz² is −0.15, with z along the axis of Vzz. These counts move charge from anions to cations, so they compare only between sites with like neighbours, and to about 0.03 electron. A positive imbalance makes Vzz more positive, but uneven p orbitals, which aren't counted, often outweigh it.", "The gradient at Ir is less sure than the known error says.", "At Sr and Ge, a coarser mesh of k-points may change the gradient by up to a quarter, or by 0.04 × 10²¹ V/m² where it is small.", "The remaining notes are on the crystal's structure and ground state.", "Another structure of this formula, one from Alexandria in space group Cmcm too but with its atoms arranged differently, lies 53 meV per atom below the crystal."]}, "run_times": {"this_property": ["r²SCAN single point with electric field gradients (8 atoms, 2,400 k-points): 3.3 min on 4 vCPUs (Intel Xeon).", "r²SCAN single point with electric field gradients on a coarser k-mesh as a check (8 atoms, 1,152 k-points): 1.7 min on 4 vCPUs (Intel Xeon).", "r²SCAN single point (8 atoms, 540 k-points): 19 s on 4 vCPUs (AMD EPYC).", "Together these used 21 vCPU-minutes."]}}